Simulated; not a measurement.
{"formula": "CeReB4", "space_group": "Pbam", "property": "optical response and colour of a metal", "method": {"name": "r²SCAN", "program": "dft", "known_error": "In our tests on 21 metals, its reflectance near 633 nm missed the measured one by 4 percentage points in the median, but by 19 to 28 in copper, TiN and AuAl₂, and in an earlier test by 38 in VN."}, "notes": ["The spectrum is that of independent particles, without local fields or spin–orbit coupling. The free electrons' damping isn't calculated, but taken as 0.1 eV. The transitions between bands are smeared by 0.1 eV, and their lifetimes, which would smooth peaks and dips, are left out.", "A reflectance is a flat surface's at normal incidence, and the colour is that of its mirror reflection in daylight. They and ε are means over polarisations. The film is free-standing and has that mean ε, and the sunlight is AM1.5G. The sphere is far smaller than the wavelength, and a value for a range is a mean over photon energy.", "Correlation, which makes the electrons of a narrow f band heavier, is left out, so the real plasma energies are probably lower. r²SCAN misplaces the f levels of Ce, so the transitions from or to them are unreliable.", "The lowest plasmon is taken as the first energy at which ε₁ rises through zero with an ε₂ under 2, or under 5 if that zero is sharp. The strongest peak of energy loss can lie far higher. Over 8 eV ε₁ often grazes zero, so the plasmon can be many eV wide, and another zero could have counted. Its energy hasn't been tested against measurement.", "The remaining notes are on the crystal's structure and ground state.", "r²SCAN leaves the 4f electron of trivalent Ce at the Fermi level, which can make an insulator a metal. A partly filled 4f shell has several states in r²SCAN, and a calculation can end in one that is up to 0.1 eV per atom above the lowest."], "values": {"unscreened_plasma_energy_of_free_electrons_eV": 2.07, "polarisation_of_plasmon_and_onset": "none, as they are those of the mean ε", "lowest_plasmon_eV": 19.5, "interband_onset_eV": null, "reflectance_percent": {"450 nm": 45, "550 nm": 47, "633 nm": 45, "650 nm": 46}, "permittivity_at_633_nm": {"ε1": 8.8, "ε2": 16}, "interband_ε2": {"0.5 eV": 41, "0.75 eV": 37, "1 eV": 30, "1.25 eV": 20, "1.5 eV": 22, "2 eV": 16, "3 eV": 14, "5 eV": 11}, "colour_CIELAB": {"L*": 74, "a*": -2, "b*": 1, "C*": 2}, "sunlight_absorbed_by_an_opaque_piece_percent": 50, "daylight_through_a_10_nm_film_percent": 25, "width_of_hyperbolic_range_eV": 0.0, "absorption_of_a_small_sphere_in_water_um2_per_um3": {"400 to 700 nm": 11, "700 to 1350 nm": 4.9}, "mean_interband_ε2_from_800_to_2500_nm": 29}, "structure": {"cell": {"a": 6, "b": 11.626, "c": 3.675}, "sites": [["Ce", "4g", 0.1261, 0.1504, 0], ["Re", "4g", 0.1353, 0.4089, 0], ["B", "4h", 0.025, 0.6901, 0.5], ["B", "4h", 0.1118, 0.5459, 0.5], ["B", "4h", 0.1389, 0.9687, 0.5], ["B", "4h", 0.2155, 0.8153, 0.5]], "relaxed_in": "r²SCAN", "starting_structure": "a measured one from the Crystallography Open Database"}, "ground_state": {"method": "r²SCAN", "program": "dft", "energy_above_hull_meV_per_atom": 0, "magnetic_order": "none"}, "notes_on_the_results": {"notes": ["The free electrons' plasma energy is 2.07 eV (2.1 along a, 2.0 along b and 2.1 along c). The mean ε₁ first rises through zero at 0.28 eV, but with an ε₂ of 73 that is too damped to count as a plasmon. The lowest zero that is sharp, or has little loss, is the plasmon at 19.50 eV.", "The mean ε₂ of the transitions between bands is already over 1 at 0.3 eV, the lowest energy that is looked at, so no onset is given. A clear window, in which it stays under 1 just above the plasmon, is looked for only where the plasmon lies under 5 eV.", "At 633 nm, depending on the polarisation, it reflects 47% along a, 43% along b and 45% along c, a contrast of 3 points by the unrounded values.", "The absorption of a small sphere of it in water has no strong, clear peak between 0.5 and 5 eV, but rises to 37 μm² per μm³ by 5 eV. The sphere's plasmon needs ε₁ near −3.5 and a small ε₂.", "From 6.93 eV to 8 eV, the highest that is looked at, ε₁ is negative for one polarisation and positive for another, and that is the widest of several such stretches. But to count as hyperbolic it has to be larger in size than ε₂ in both, and no such range is 0.05 eV wide. Within that stretch it comes nearest at 7.99 eV, where ε is 1.1 + 8.3i along a, 1.2 + 8.1i along b and −1.3 + 9.1i along c."]}, "run_times": {"this_property": ["r²SCAN single point with independent-particle optics (24 atoms, 240 k-points, 153 empty bands): 22 min on 16 vCPUs (AMD EPYC)."]}}